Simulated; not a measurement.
{"formula": "Pt2TiAl", "space_group": "Pmmm", "property": "relaxed structure and formation energy", "method": {"name": "r²SCAN", "program": "our DFT code", "known_error": "On alloys and other crystals with few anions or none in our tests, it missed measured formation enthalpies by 0.05 eV per atom and volumes by 1.5% on average. Its competing phases and elements may have used any of our builds. Put on one zero, their energies agreed within 0.13 meV per atom in nine of ten, but about one magnetic run in fifty ended in another state."}, "notes": ["A learned potential took the relaxation's first steps, and DFT finished it. No distortion of lower symmetry was looked for, except any that an order of spins or orbitals brings, so the crystal may be unstable against one.", "The values with spin–orbit coupling rest on a further run, with no atom moved and the spins started along c. All the others leave it out. In our tests on six compounds, our DFT code and VASP differed by 0.01 eV per atom on average in the coupling's effect on the formation energy.", "The hull is built from a list of measured and predicted phases of these elements, in the same method. Most of those were relaxed by a learned potential and then loosely by DFT, which in a few left the potential's cell as it was.", "In our tests the cohesive energies of 22 transition metals missed by 0.4 eV per atom on average, and a compound carries its elements' errors in proportion.", "The states at the Fermi level are averaged over about 0.1 eV.", "A label such as Pt1 counts that element's sites, in the structure's order.", "The formation energy is relative to fcc Pt, ω-Ti (lower in r²SCAN than its usual form) and fcc Al.", "r²SCAN can give a metal moments that are too large, or that the real one lacks, and can choose the wrong order."], "caution": "Some of these results are doubtful; see the notes after them.", "structure": {"cell": {"a": 3.067, "b": 5.627, "c": 6.923}, "sites": [["Pt", "2q", 0, 0, 0.2696], ["Pt", "2r", 0, 0.5, 0.2721], ["Ti", "2o", 0.5, 0.2546, 0], ["Al", "2p", 0.5, 0.2487, 0.5]], "relaxed_in": "r²SCAN", "before_relaxation": {"source": "a calculated one, made by putting other elements into a structure from the Materials Project or the Crystallography Open Database and relaxing it with the learned potential PET-OMat", "space_group": "P4/mmm", "cell": {"a": 2.87, "c": 7.318}, "sites": [["Pt", "2g", 0, 0, 0.2688], ["Ti", "1c", 0.5, 0.5, 0], ["Al", "1d", 0.5, 0.5, 0.5]]}}, "values": {"formation_energy_eV_per_atom": -1.043, "energy_above_hull_meV_per_atom": 15, "cohesive_energy_eV_per_atom": 5.95, "band_gap_eV": 0.0, "states_at_fermi_level_per_eV_per_atom": 0.38, "unenhanced_sommerfeld_coefficient_mJ_per_K2_per_mol_of_atoms": 0.9, "density_g_per_cm3": 12.93, "volume_Å3_per_atom": 14.93, "magnetic_order": "antiferromagnetic", "kind_of_order_is_decided_in_this_method": true, "net_moment_μB_per_formula_unit": 0.0, "formation_energy_with_spin_orbit_eV_per_atom": -1.02, "band_gap_with_spin_orbit_eV": 0.0, "states_at_fermi_level_with_spin_orbit_per_eV_per_atom": 0.39, "dimensions_of_bonding": 3, "is_polar": false, "nearest_neighbours_Å": {"Pt–Al": 2.62, "Ti–Ti": 2.76}, "neighbours": {"Pt1": "4 Al at 2.62 Å, 4 Ti at 2.81 Å and 4 Pt (2 at 2.81 and 2 at 3.07 Å)", "Pt2": "4 Al at 2.62 Å, 4 Ti at 2.79 Å and 5 Pt (2 at 2.81, 2 at 3.07 and 1 at 3.15 Å)", "Ti": "4 Ti (1 at 2.76, 1 at 2.86 and 2 at 3.07 Å) and 8 Pt (4 at 2.79 and 4 at 2.81 Å)", "Al": "8 Pt at 2.62 Å and 4 Al (1 at 2.80, 1 at 2.83 and 2 at 3.07 Å)"}, "shortest_distances_of_other_pairs_Å": {"Ti–Al": 3.46}, "lowest_mixture_of_other_formulas": [{"formula": "PtAl", "space_group": "P2_13", "share_of_atoms": 0.5, "formation_energy_eV_per_atom": -1.11, "structure_is_from": "the Materials Project"}, {"formula": "TiPt", "space_group": "P2_1/m", "share_of_atoms": 0.5, "formation_energy_eV_per_atom": -1.005, "structure_is_by_analogy": true}], "energy_above_that_mixture_meV_per_atom": 15}, "notes_on_the_results": {"notes": ["The crystal's relaxation began in space group P4/mmm with 4 atoms in the primitive cell, and didn't keep that symmetry.", "Another structure of this formula, one built by analogy with a form of TiPt₂Zn, in space group Pmmn, lies 11 meV per atom below the crystal. That structure has a formation energy of −1.053 eV per atom and 15.0 Å³ per atom, and is listed with 8 atoms in its primitive cell. On its own mesh of k-points, that structure's gap is zero in r²SCAN.", "Against the structure on which the magnetic orders were first compared, the lowest one's relaxation strains the crystal by up to 5.9%."]}, "run_times": {"relaxation_and_ground_state": ["The learned potential PET-MAD, first guess at the structure, which DFT may not use (4 atoms): 13 s on 4 vCPUs (Intel Xeon).", "Our DFT code, r²SCAN single point, 12 runs: from 4 s (4 atoms, 144 k-points, spin-polarised) to 38 s (8 atoms, 288 k-points, spin-polarised, light settings) on 4 vCPUs, summing to 3.5 min.", "Our DFT code, r²SCAN single point, 2 runs (16 atoms, spin-polarised): 7 s (180 k-points, light settings) and 34 s (864 k-points) on 16 vCPUs (AMD EPYC).", "Our DFT code, r²SCAN single point, 2 runs (16 atoms, 864 k-points, spin-polarised): 4 s each on one H100 GPU.", "Our DFT code, r²SCAN relaxation, 2 runs (spin-polarised, 6 steps): 4 s (4 atoms, 648 k-points) and 5 s (8 atoms, 1,728 k-points) on one H100 GPU.", "Our DFT code, r²SCAN relaxation, 5 runs (spin-polarised): from 15 s (16 atoms, 168 k-points, 6 steps) to 40 s (16 atoms, 160 k-points, 9 steps) on 16 vCPUs, summing to 2.6 min.", "Our DFT code, r²SCAN relaxation (4 atoms, 3,456 k-points, spin-polarised, 4 steps): 42 s on 4 vCPUs (Intel Xeon 6975P-C).", "Our DFT code, r²SCAN single point (8 atoms, 288 k-points, spin-polarised, light settings): 20 s on 4 vCPUs (Intel Xeon 6975P-C).", "Our DFT code, r²SCAN relaxation, 2 runs (16 atoms, 864 k-points, spin-polarised): 6 s (5 steps) and 8 s (7 steps) on one H100 GPU.", "Our DFT code, r²SCAN relaxation (16 atoms, 180 k-points, spin-polarised, 8 steps): 1.9 min on 4 vCPUs (Intel Xeon 6975P-C).", "Our DFT code, r²SCAN single point (16 atoms, 180 k-points, spin-polarised, light settings): 40 s on 4 vCPUs (Intel Xeon 6975P-C).", "Our DFT code, r²SCAN single point (16 atoms, 864 k-points, spin-polarised): 30 s on 16 vCPUs (AMD EPYC).", "Our DFT code, r²SCAN single point with band energies (16 atoms, 864 k-points, bands at 166 k-points, spin-polarised): 54 s on 16 vCPUs (AMD EPYC).", "Our DFT code, r²SCAN single point with density of states (16 atoms, 96 k-points, 768-point k-mesh for the density of states, spin-polarised): 44 s on 4 vCPUs (AMD EPYC 9R45).", "Our DFT code, r²SCAN+SOC single point with density of states (16 atoms, 96 k-points, 768-point k-mesh for the density of states): 6 s on one H100 GPU.", "Together these used 1.8 vCPU-hours and 37 s of an H100."]}}